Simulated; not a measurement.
{"formula": "AgSO4", "space_group": "P-1", "property": "phonon spectrum", "method": {"name": "harmonic phonons by finite displacements in r²SCAN", "program": "Our DFT code for the forces and phonopy 4.13 for the interpolation, with our own scripts for the force constants and sums", "known_error": "In our tests of r²SCAN, 11 of 136 crystals with a measured structure had an imaginary mode, and in 7 crystals whose lowest mode was at 20i to 73i cm⁻¹, VASP's lay within 9 cm⁻¹ of it."}, "notes": ["The force constants are from frozen waves at 8 distinct wavevectors, on a superlattice that is at least 9 Å across. 6 further waves were calculated apart, and the interpolation doesn't use them.", "The LO–TO splitting is from Born charges and ε∞ found by perturbation theory in our DFT code with PBEsol+U, on the crystal as relaxed in PBEsol+U, with a U of 5 eV on Ag, so the longitudinal modes and the highest frequency are less sure than the rest.", "The optical frequencies at Γ are without the shift of the longitudinal modes.", "The dispersion's lines are in the reciprocal axes of the conventional cell, and run from Γ up to the wave that doubles the primitive cell. A point with * is interpolated, which is least sure for the lowest branches, and can make a real mode imaginary. At ζ = 0 the longitudinal modes have their shift for that direction. On a superlattice under 10 Å across, a low mode with * can be off by half or more, as one was in our test of HfVGe. Here the interpolation may well make the lowest modes too soft.", "A negative frequency is an imaginary one.", "Wavevectors q are in the reciprocal axes of the conventional cell.", "The remaining notes are on the crystal's structure and ground state.", "r²SCAN can choose the wrong magnetic order, or give one to a crystal that really has none."], "caution": "Some of these results are doubtful; see the notes after them.", "values": {"has_imaginary_modes": null, "highest_frequency_cm-1": 1141, "optical_frequencies_at_gamma_cm-1": [68, 88, 103, 112, 132, 136, 146, 150, 176, 180, 237, 243, 274, 310, 338, 406, 412, 482, 500, 558, 559, 589, 603, 622, 631, 971, 973, 1019, 1022, 1030, 1038, 1066, 1104], "highest_longitudinal_frequency_at_gamma_cm-1": 1141, "frequencies_at_zone_boundary_cm-1": {"q = (1/2, 1/2, 1/2)": [28, 66, 73, 79, 85, 113, 123, 126, 133, 146, 160, 167, 199, 225, 230, 262, 311, 328, 390, 412, 482, 509, 559, 569, 596, 606, 629, 633, 967, 973, 1029, 1038, 1041, 1056, 1087, 1128], "q = (1/2, 0, 1/2)": [32, 54, 61, 74, 103, 105, 130, 135, 141, 152, 153, 178, 183, 228, 231, 265, 313, 343, 394, 400, 479, 504, 563, 564, 591, 611, 625, 633, 967, 973, 1025, 1032, 1042, 1070, 1076, 1121], "q = (0, 1/2, 0)": [33, 55, 65, 79, 86, 99, 114, 141, 141, 143, 157, 166, 185, 236, 236, 256, 308, 337, 407, 416, 491, 501, 555, 563, 592, 606, 616, 641, 967, 973, 1024, 1040, 1046, 1074, 1088, 1089], "q = (0, 0, 1/2)": [38, 39, 55, 60, 87, 88, 116, 122, 134, 142, 166, 167, 195, 197, 285, 286, 306, 329, 404, 412, 490, 493, 559, 560, 590, 603, 626, 631, 970, 973, 1020, 1030, 1039, 1046, 1099, 1101], "q = (1/2, 0, 0)": [41, 64, 67, 68, 82, 115, 125, 135, 137, 148, 162, 170, 190, 204, 266, 283, 301, 326, 393, 403, 492, 493, 563, 564, 594, 607, 629, 630, 970, 971, 1027, 1030, 1046, 1051, 1086, 1115], "q = (1/2, 1/2, 0)": [43, 54, 69, 84, 101, 106, 112, 124, 139, 140, 166, 181, 186, 196, 268, 274, 303, 309, 400, 403, 491, 502, 563, 566, 595, 605, 627, 634, 969, 971, 1032, 1038, 1040, 1073, 1082, 1097], "q = (0, 1/2, 1/2)": [49, 52, 58, 92, 95, 101, 112, 116, 125, 143, 160, 188, 192, 193, 276, 288, 301, 313, 407, 415, 494, 497, 558, 560, 594, 604, 625, 634, 970, 970, 1024, 1033, 1058, 1071, 1086, 1086]}, "dispersion_cm-1": {"(ζ, 0, 0)": {"ζ = 0": [0, 0, 0, 69, 89, 103, 112, 135, 142, 150, 150, 176, 180, 243, 244, 274, 310, 339, 406, 413, 482, 502, 558, 560, 589, 606, 622, 636, 971, 974, 1022, 1030, 1032, 1038, 1104, 1126], "ζ = 1/4*": [-46, 25, 52, 71, 91, 112, 119, 126, 148, 151, 160, 166, 188, 216, 257, 286, 301, 335, 400, 407, 486, 498, 560, 562, 591, 607, 626, 633, 970, 973, 1022, 1030, 1038, 1048, 1095, 1121], "ζ = 1/2": [41, 64, 67, 68, 82, 115, 125, 135, 137, 148, 162, 170, 190, 204, 266, 283, 301, 326, 393, 403, 492, 493, 563, 564, 594, 607, 629, 630, 970, 971, 1027, 1030, 1046, 1051, 1086, 1115]}, "(0, ζ, 0)": {"ζ = 0": [0, 0, 0, 69, 88, 103, 112, 132, 137, 148, 150, 176, 182, 237, 243, 274, 319, 339, 406, 413, 482, 500, 558, 560, 589, 605, 622, 634, 971, 973, 1019, 1030, 1038, 1066, 1075, 1104], "ζ = 1/4*": [-10, 31, 54, 81, 86, 100, 104, 120, 137, 147, 161, 170, 177, 230, 262, 280, 297, 337, 408, 411, 491, 496, 558, 561, 593, 603, 625, 633, 967, 973, 1018, 1032, 1048, 1071, 1074, 1104], "ζ = 1/2": [33, 55, 65, 79, 86, 99, 114, 141, 141, 143, 157, 166, 185, 236, 236, 256, 308, 337, 407, 416, 491, 501, 555, 563, 592, 606, 616, 641, 967, 973, 1024, 1040, 1046, 1074, 1088, 1089]}, "(0, 0, ζ)": {"ζ = 0": [0, 0, 0, 69, 88, 103, 112, 132, 140, 146, 150, 176, 180, 242, 243, 274, 315, 340, 406, 413, 482, 500, 558, 560, 589, 605, 622, 632, 971, 973, 1021, 1030, 1038, 1045, 1095, 1104], "ζ = 1/4*": [18, 29, 45, 61, 77, 108, 117, 123, 134, 142, 160, 173, 182, 220, 260, 289, 309, 335, 405, 412, 485, 498, 558, 560, 590, 604, 624, 632, 971, 973, 1020, 1030, 1038, 1046, 1096, 1103], "ζ = 1/2": [38, 39, 55, 60, 87, 88, 116, 122, 134, 142, 166, 167, 195, 197, 285, 286, 306, 329, 404, 412, 490, 493, 559, 560, 590, 603, 626, 631, 970, 973, 1020, 1030, 1039, 1046, 1099, 1101]}}, "density_of_states": {"bin_width_cm-1": 100, "percent_of_modes": [13, 22, 9, 6, 8, 10, 8, 0, 0, 6, 15, 2], "percent_imaginary": 1.4}, "mean_frequency_cm-1": null, "zero_point_energy_meV_per_atom": null, "vibrational_entropy_J_per_K_mol_atoms": null, "isochoric_heat_capacity_J_per_K_mol_atoms": null}, "measured": ["Measured on AgSO4 (beta, monoclinic CuSO4-related, P21/c): highest zone-centre phonon 1184 cm⁻¹ (powder, Raman spectroscopy)."], "structure": {"cell": {"a": 4.683, "b": 4.774, "c": 8.202, "alpha": 74.15, "beta": 84.31, "gamma": 68.44}, "sites": [["Ag", "1a", 0, 0, 0], ["Ag", "1f", 0.5, 0, 0.5], ["S", "2i", 0.0832, 0.6058, 0.7408], ["O", "2i", 0.0935, 0.2827, 0.7611], ["O", "2i", 0.2262, 0.6156, 0.8916], ["O", "2i", 0.2376, 0.1692, 0.2704], ["O", "2i", 0.2556, 0.6756, 0.5839]], "relaxed_in": "r²SCAN", "starting_structure": "a calculated one from the Materials Project"}, "ground_state": {"method": "r²SCAN", "program": "our DFT code", "energy_above_hull_meV_per_atom": 0, "magnetic_order": "antiferromagnetic"}, "notes_on_the_results": {"notes": ["It isn't settled whether any mode is imaginary. Although no mode is imaginary at the wavevectors that were calculated, the interpolation makes 1.4% of the modes between them imaginary, down to 59i cm⁻¹. Calculated directly at q = (1/4, 0, −1/4), where it gave 47i, the lowest mode is 38 cm⁻¹. At its other dips, calculated directly, the lowest mode is 36 cm⁻¹ at q = (1/4, 1/4, −1/4), 37 cm⁻¹ at q = (1/4, 1/4, 1/4), 40 cm⁻¹ at q = (−1/4, 1/4, 1/4), 40 cm⁻¹ at q = (1/4, 1/2, 1/4), 33 cm⁻¹ at q = (0, 1/5, −1/5) and 43 cm⁻¹ at q = (1/4, 1/2, −1/4). The interpolation dips at q = (0, 1/6, 1/3) too, where there is no direct result.", "The zone's boundary is listed only where a wave doubles the cell. The softest mode there has 64% of its kinetic energy on Ag and 33% on O. O moves furthest.", "The sums over the modes don't count as values, since they need every mode to be real, which is in doubt. With every imaginary mode, which is 1.4% of all, taken as a real one of the same size, the sums over the zone give a mean frequency of 459 cm⁻¹, a zero-point energy of 85.3 meV per atom, and at 298 K an entropy of 21.0 and a heat capacity of 16.8 J/(K·mol of atoms). The lowest gap in the spectrum runs from 343 to 390 cm⁻¹.", "The forces are those of its calculated antiferromagnetic order at 0 K.", "The remaining notes are on the crystal's structure and ground state.", "Without a U, the gap in r²SCAN of a compound with moments on an open d shell can be several times too narrow."]}, "run_times": {"this_property": ["Our DFT code, r²SCAN single point, 312 runs (spin-polarised): from 24 s (24 atoms, 192 k-points) to 8.7 min (120 atoms, 40 k-points) on 16 vCPUs, summing to 12 h.", "Our DFT code, PBEsol+U single point, 3 runs (24 atoms, spin-polarised): from 11 s (36 k-points) to 35 s (128 k-points) on 16 vCPUs (AMD EPYC), summing to 57 s.", "Our DFT code, PBEsol+U single point, 2 runs (24 atoms, 16 k-points, spin-polarised, light settings): 12 to 13 s each on 4 vCPUs (AMD EPYC).", "Our DFT code, PBEsol+U search for the lowest filling of the orbitals, 2 runs (24 atoms, 12 k-points, spin-polarised, light settings): 9 to 15 s each on 4 vCPUs (AMD EPYC).", "Our DFT code, PBEsol+U relaxation (24 atoms, 60 k-points, spin-polarised, 8 steps): 40 s on 16 vCPUs (AMD EPYC).", "Our DFT code, PBEsol+U single point with band energies, 2 runs (24 atoms, 128 k-points, spin-polarised): 27 s (bands at 45 k-points) and 64 s (bands at 214 k-points) on 16 vCPUs (AMD EPYC).", "Our DFT code, PBEsol+U DFPT permittivity and Born charges with their ground state (24 atoms, 128 k-points, spin-polarised): 27 min on 32 vCPUs (AMD EPYC).", "phonopy, phonon spectrum and thermal properties from given force constants (12 atoms): 6 s on 4 vCPUs (AMD EPYC).", "phonopy, phonon density of states from given force constants (12 atoms): 8 s on 4 vCPUs (Intel Xeon).", "phonopy, phonon dispersion from given force constants (12 atoms): 2 s on 4 vCPUs (Intel Xeon).", "Together these used 208 vCPU-hours."]}}